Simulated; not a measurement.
{"formula": "RhPtAl", "space_group": "I4mm", "property": "optical response and colour of a metal", "method": {"name": "r²SCAN", "program": "dft", "known_error": "In our tests on 21 metals, its reflectance near 633 nm missed the measured one by 4 percentage points in the median, but by 19 to 28 in copper, TiN and AuAl₂, and in an earlier test by 38 in VN."}, "notes": ["The spectrum is that of independent particles, without local fields or spin–orbit coupling. The free electrons' damping isn't calculated, but taken as 0.1 eV. The transitions between bands are smeared by 0.1 eV, and their lifetimes, which would smooth peaks and dips, are left out.", "A reflectance is a flat surface's at normal incidence, and the colour is that of its mirror reflection in daylight. They and ε are means over polarisations. The film is free-standing and has that mean ε, and the sunlight is AM1.5G. The sphere is far smaller than the wavelength, and a value for a range is a mean over photon energy.", "The lowest plasmon is taken as the first energy at which ε₁ rises through zero with an ε₂ under 2, or under 5 if that zero is sharp. The strongest peak of energy loss can lie far higher. Over 8 eV ε₁ often grazes zero, so the plasmon can be many eV wide, and another zero could have counted. Its energy hasn't been tested against measurement."], "caution": "The crystal's structure or ground state is in some doubt; see the notes after the results.", "values": {"unscreened_plasma_energy_of_free_electrons_eV": 6.21, "least_unscreened_plasma_energy_over_polarisations_eV": 5.43, "polarisation_of_plasmon_and_onset": "across c", "lowest_plasmon_eV": 17.66, "interband_onset_eV": null, "reflectance_percent": {"450 nm": 52, "550 nm": 56, "633 nm": 57, "650 nm": 58}, "permittivity_at_633_nm": {"ε1": -4.8, "ε2": 15}, "interband_ε2": {"0.5 eV": 45, "0.75 eV": 39, "1 eV": 32, "1.25 eV": 29, "1.5 eV": 22, "2 eV": 15, "3 eV": 11, "5 eV": 6.6}, "plasmonic_quality_−ε1/ε2_at_633_nm": 0.31, "colour_CIELAB": {"L*": 80, "a*": -1, "b*": 4, "C*": 4}, "sunlight_absorbed_by_an_opaque_piece_percent": 36, "daylight_through_a_10_nm_film_percent": 27, "width_of_hyperbolic_range_eV": 0.0, "absorption_of_a_small_sphere_in_water_um2_per_um3": {"400 to 700 nm": 19, "700 to 1350 nm": 5.1}, "mean_interband_ε2_from_800_to_2500_nm": 33}, "structure": {"cell": {"a": 2.856, "c": 10.314}, "sites": [["Rh", "2a", 0, 0, 0], ["Pt", "2a", 0, 0, 0.3032], ["Al", "2a", 0, 0, 0.6455]], "relaxed_in": "r²SCAN", "starting_structure": "a calculated one from the Alexandria database"}, "ground_state": {"method": "r²SCAN", "program": "dft", "energy_above_hull_meV_per_atom": 64, "magnetic_order": "none"}, "notes_on_the_results": {"notes": ["The free electrons' plasma energy is 6.21 eV (6.6 across c and 5.4 along c). The plasmon is given for light polarised across c, where the crystal conducts best. That polarisation's ε₁ first rises through zero at 5.11 eV, but with an ε₂ of 5.6 that is too damped to count as a plasmon. The lowest zero that is sharp, or has little loss, is the plasmon at 17.66 eV.", "Up to 8 eV, the mean ε₂ of the transitions between bands has a local peak of 46 at 0.5 eV. For light polarised across c, the ε₂ of the transitions between bands is already over 1 at 0.3 eV, the lowest energy that is looked at, so no onset is given. A clear window, in which it stays under 1 just above the plasmon, is looked for only where the plasmon lies under 5 eV.", "At 633 nm, by axis, ε is −8.9 + 16i across c and 3.3 + 15i along c. Depending on the polarisation, it reflects 63% across c and 45% along c, a contrast of 18 points.", "The absorption of a small sphere of it in water has no strong, clear peak between 0.5 and 5 eV, but rises to 66 μm² per μm³ by 5 eV. The sphere's plasmon needs ε₁ near −3.5 and a small ε₂.", "From 3.03 eV to 4.71 eV, ε₁ is negative for one polarisation and positive for another, and that is the widest of several such stretches. But to count as hyperbolic it has to be larger in size than ε₂ in both, and no such range is 0.05 eV wide. Within that stretch it comes nearest at 3.32 eV, where ε is −2.8 + 9.5i across c and 1.5 + 11i along c.", "The remaining notes are on the crystal's structure and ground state.", "Another structure of this formula, one built by analogy with a form of LaPtAl, in space group Pnma, lies 55 meV per atom below the crystal."]}, "run_times": {"this_property": ["r²SCAN single point with independent-particle optics (3 atoms, 1,728 k-points, 44 bands, k·p interpolation between the k-points): 54 s on 4 vCPUs (Intel Xeon)."]}}